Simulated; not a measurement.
{"reaction": "CoCp(CO)(NCMe) → CoCp(NCMe) + CO", "what": "Loss of CO from (acetonitrile)(carbonyl)(cyclopentadienyl)cobalt as a neutral molecule, in the gas", "ligands": {"Cp": "cyclopentadienyl", "CO": "carbonyl", "NCMe": "acetonitrile"}, "about": "Each species is calculated as one uncharged molecule in vacuum, in its lowest form found, whatever its form in a real solid, liquid or vapour. Molecules are chosen to fill series, and some have never been made.", "series": ["Loss of CO from MCp(CO)(NCMe) as a neutral molecule, in the gas", "Loss of CO from CoCp(CO)Z (Z neutral) as a neutral molecule, in the gas"], "method": {"program": "The DFT code, in Gaussian basis sets, with all electrons and scalar relativity (X2C).", "structures": "Shapes, conformers and spins were searched with the learned potential OrbMol-v2. The lowest few of each spin were then relaxed in PBE0-D3(BJ), which also gave the harmonic vibrations. That used x2c-TZVPPall on C and H, and the energies' basis on other atoms.", "energies": "Single points on those structures, each with a search for lower electronic states, in x2c-TZVPPall (quadruple zeta from K on) with added diffuse functions, and with no counterpoise correction. Open shells are unrestricted, and so is a singlet where that lowers it. Each species has the spin that is lowest in ωB97M-V, which is the main method. ωB97M(2) is a double hybrid. Its second-order term can fail badly for a partly filled d shell, above all in the first row.", "CCSD(T)": "On restricted Hartree–Fock orbitals, in x2c-TZVPPall, plus MP2's change on going to x2c-QZVPPall with added diffuse functions. Hf to Hg instead have cc-pwCVTZ-PP and cc-pwCVQZ-PP, with core potentials. The valence is correlated, with any shells just under it, and the rest is frozen. It isn't extrapolated to a complete basis.", "thermal_terms": "An ideal gas at 1 bar, of rigid rotors with PBE0-D3(BJ)'s unscaled harmonic vibrations. The entropy of modes under about 100 cm⁻¹ is damped by Grimme's formula. Only one conformer counts, so entropies and free energies of floppy molecules are rough. All the methods share these terms, and the spin–orbit shift.", "charges_and_bond_orders": "Intrinsic charges and spin populations come from the DFT code's own form of intrinsic atomic orbitals, and bond orders are Wiberg–Mayer indices in similar orbitals.", "spin_orbit_coupling": "Only degenerate radicals' first-order lowering is counted, from their PBE0 orbitals, or for a free atom from the DFT code's built-in PBE atom."}, "check_against_measurements": "On 25 measured binding enthalpies of neutral ligands (mostly CO on transition metals, and amines and ethers on group 13), ωB97M-V is off by a mean of 13 kJ/mol (12%), and misses the marks that were set beforehand. Its changes between like molecules are 52% off, and 23 of the 27 clear ones have the right sign. The other methods' mean errors are PBE0-D3(BJ) 14% (a miss), r²SCAN-D4 17% (a miss), ωB97M(2) 27% (a miss), CCSD(T) 9.9% on 18. CCSD(T)'s leaves out 2 cases with a free Cu atom or opposed spins, withheld by a rule made after this check showed that such values can be far off.", "check_of_the_search": "Of 139 random reactions that were searched again, with 2.5 times the effort and other random starts, 0 of 263 species and 2 of 32 saddles came out over 4 kJ/mol lower. The largest fall in a barrier was 41 kJ/mol (13%). The reaction enthalpies moved by a mean of 0.1 kJ/mol (0.04%). That leaves out 1 whose repeat hadn't ended.", "doubts": ["Some of these results are doubtful; see the notes after them."], "the_broken_bond_in_PBE0-D3(BJ)": {"ligand": "CO", "distances_Å": {"Co–C": 1.718}, "bond_order": 1.06, "relaxed_force_constant_N_per_m": 350, "ligand's_intrinsic_charge_e": -0.2, "ligand's_Bader_charge_e": -0.26, "electronic_energy_to_part_the_unrelaxed_fragments_kJ_per_mol": 143}, "species": [{"species": "CoCp(CO)(NCMe)", "name": "(acetonitrile)(carbonyl)(cyclopentadienyl)cobalt", "formula": "C8H8CoNO", "spin": "singlet", "spins_tried": ["singlet", "triplet"], "electronic_energies_of_other_low_spins_over_this_one_kJ_per_mol": {"triplet": {"ωB97M-V": 1.8, "PBE0-D3(BJ)": 9.2, "r²SCAN-D4": 46.5, "ωB97M(2)": 150.3}}, "starts_relaxed": {"by the learned potential": 66, "by DFT, until clearly higher": 3}, "in_PBE0-D3(BJ)": {"bonds_to_the_centre": [{"ligand": "Cp", "count": 1, "binds": "by 5 of its 5 possible donor atoms", "distances_Å": {"Co–C": [2.047, 2.077, 2.08, 2.112, 2.113]}, "sum_of_those_bonds'_orders": 1.1, "ligand's_intrinsic_charge_e": -0.51}, {"ligand": "CO", "count": 1, "distances_Å": {"Co–C": 1.718}, "bond_order": 1.06, "relaxed_force_constant_N_per_m": 350, "ligand's_intrinsic_charge_e": -0.2}, {"ligand": "NCMe", "count": 1, "distances_Å": {"Co–N": 1.818}, "bond_order": 0.5, "relaxed_force_constant_N_per_m": 227, "ligand's_intrinsic_charge_e": 0.05}], "angles_degrees": {"C–Co–Cp": [134], "C–Co–N": [94], "Cp–Co–N": [132]}, "centre's_charge_e": {"intrinsic": 0.66, "Bader": 0.67}, "dipole_moment_D": 5.37, "highest_filled_level_eV": -4.78, "orbital_gap_eV": 4.23, "zero_point_energy_kJ_per_mol": 369.0, "entropy_at_298_K_J_per_mol_K": 455, "strongest_harmonic_infrared_bands_[cm⁻¹,km/mol]": [[567, 29], [807, 59], [992, 38], [2069, 1057], [2383, 192]], "atoms_Å": "Co 0.000 0.000 0.000; C 0.007 -1.494 1.495; C -1.326 -1.114 1.153; C -1.563 -1.405 -0.211; C -0.340 -1.878 -0.742; C 0.621 -1.956 0.320; H 0.463 -1.408 2.468; H -2.042 -0.676 1.833; H -2.484 -1.251 -0.751; H -0.161 -2.161 -1.767; H 1.640 -2.294 0.219; C 1.023 0.639 -1.224; O 1.713 1.046 -2.047; C -0.847 3.901 1.878; C -0.563 2.629 1.256; N -0.336 1.615 0.762; H -0.775 4.701 1.140; H -1.857 3.900 2.292; H -0.138 4.102 2.683"}}, {"species": "CoCp(NCMe)", "name": "(acetonitrile)(cyclopentadienyl)cobalt", "formula": "C7H8CoN", "spin": "triplet", "⟨S²⟩_in_ωB97M-V": 2.021, "spins_tried": ["singlet", "triplet"], "electronic_energies_of_other_low_spins_over_this_one_kJ_per_mol": {"broken-symmetry singlet (a mixture of spins, with ⟨S²⟩ = 1.00 in ωB97M-V)": {"ωB97M-V": 55.8, "PBE0-D3(BJ)": 52.3, "r²SCAN-D4": 49.0, "ωB97M(2)": 32.1}}, "starts_relaxed": {"by the learned potential": 54, "by DFT, until clearly higher": 2}, "in_PBE0-D3(BJ)": {"bonds_to_the_centre": [{"ligand": "Cp", "count": 1, "binds": "by 5 of its 5 possible donor atoms", "distances_Å": {"Co–C": [2.091, 2.131, 2.132, 2.204, 2.204]}, "sum_of_those_bonds'_orders": 0.93, "ligand's_intrinsic_charge_e": -0.78}, {"ligand": "NCMe", "count": 1, "distances_Å": {"Co–N": 1.844}, "bond_order": 0.5, "relaxed_force_constant_N_per_m": 195, "ligand's_intrinsic_charge_e": 0.01}], "angles_degrees": {"Cp–Co–N": [146]}, "centre's_charge_e": {"intrinsic": 0.78, "Bader": 0.69}, "centre's_intrinsic_spin_population": 1.89, "dipole_moment_D": 6.68, "highest_filled_level_eV": -4.6, "orbital_gap_eV": 3.9, "zero_point_energy_kJ_per_mol": 341.4, "entropy_at_298_K_J_per_mol_K": 422, "strongest_harmonic_infrared_bands_[cm⁻¹,km/mol]": [[777, 42], [795, 55], [984, 67], [1022, 46], [2354, 274]], "atoms_Å": "Co 0.000 0.000 0.000; C 0.898 0.586 -1.925; C 1.323 1.499 -0.925; C 0.174 2.094 -0.357; C -0.975 1.554 -1.004; C -0.515 0.618 -1.975; H 1.538 -0.029 -2.538; H 2.345 1.701 -0.643; H 0.168 2.843 0.421; H -2.000 1.849 -0.838; H -1.137 0.045 -2.646; C 1.963 -3.335 2.176; C 1.316 -2.252 1.475; N 0.818 -1.384 0.903; H 1.385 -3.611 3.059; H 2.052 -4.208 1.528; H 2.963 -3.032 2.494"}}, {"species": "CO", "name": "carbon monoxide", "formula": "CO", "smiles": "[C-]#[O+]", "spin": "singlet"}], "notes_on_the_results": {"doubts": ["The reaction energy by ωB97M(2) lies 87 kJ/mol outside the range of ωB97M-V, PBE0-D3(BJ) and r²SCAN-D4. Either side may be wrong, as where one determinant describes a species badly.", "In ωB97M-V the triplet of CoCp(CO)(NCMe) is only 2 kJ/mol higher, which is too little to be sure of its spin.", "CCSD(T) is unsure for CoCp(CO)(NCMe), whose T1 diagnostic is 0.041."]}, "run_times": ["search over shapes, conformers and spins, with the learned potential OrbMol-v2, 3 runs (2 to 19 atoms): 11 to 270 s each on 4 vCPUs (AMD EPYC, Intel Xeon).", "PBE0-D3(BJ) relaxations and vibrations, in the DFT code, 2 runs (17 to 19 atoms): 917 to 1,856 s each on 8 vCPUs (AMD EPYC).", "single points in four functionals, with PBE0's charges and bond orders, in the DFT code, 4 runs (17 to 19 atoms): 477 to 1,161 s each on 8 vCPUs (AMD EPYC).", "PBE0-D3(BJ) relaxations and vibrations, in the DFT code (2 atoms): 6 s on 4 vCPUs (AMD EPYC).", "single points in four functionals, with PBE0's charges and bond orders, in the DFT code (2 atoms): 9 s on 4 vCPUs (AMD EPYC).", "CCSD(T) in a triple-zeta basis, and MP2 in a quadruple-zeta one, in the DFT code (19 atoms): 958 s on 32 vCPUs (AMD EPYC).", "CCSD(T) in a triple-zeta basis, and MP2 in a quadruple-zeta one, in the DFT code (17 atoms): 207 s on one H200.", "CCSD(T) in a triple-zeta basis, and MP2 in a quadruple-zeta one, in the DFT code (2 atoms): 3 s on 4 vCPUs (AMD EPYC).", "PBE0-D3(BJ) single points of the two unrelaxed fragments, in the DFT code (17 atoms): 22 s on 8 vCPUs (AMD EPYC)."]}